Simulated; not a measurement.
{"formula": "Ca2PtPuO6", "space_group": "C2/m", "property": "relaxed structure and formation energy", "method": {"name": "r²SCAN+U (U = 1 eV on Pu)", "program": "dft", "known_error": "On 18 oxides and halides of Np and Pu in our tests, each left out of the fit of its elements' energies, it missed measured formation enthalpies by 0.04 eV per atom on average, but, partly against estimated enthalpies, it put some halides 0.05 to 0.27 too low."}, "notes": ["A learned potential took the relaxation's first steps, and DFT finished it. No distortion of lower symmetry was looked for, except any that an order of spins or orbitals brings, so the crystal may be unstable against one.", "The values with spin–orbit coupling rest on a further run, with no atom moved and the spins started along c. All the others leave it out.", "The hull is built from a list of measured and predicted phases of these elements, in the same method. Most of those were relaxed by a learned potential and then loosely by DFT, which in a few left the potential's cell as it was.", "The energies of the metals with a U, and of O₂, F₂ and Cl₂, each have a shift that is fitted to measured formation enthalpies.", "The density takes Pu's mass number as 244.", "A label such as O1 counts that element's sites, in the structure's order.", "The formation energy is relative to fcc Ca, fcc Pt, Pu's fitted energy and O₂'s fitted energy.", "Our list of phases has no other structure of this formula, so none was compared.", "The moments on plutonium are the spins alone, without the orbital moment, which opposes the spin and is usually as large or larger. The real moments on plutonium, and their order, may be quite different, or they may vanish.", "Plutonium has no stable isotope, so this crystal is radioactive.", "Its two gaps alone don't show whether spin–orbit coupling has inverted the bands.", "The formation energy isn't corrected for spin–orbit coupling.", "In our tests on NpO₂ and PuO₂, the gap in r²SCAN+U was 0.9 to 1.4 eV too narrow (against the measured gaps in McCleskey et al., J. Appl. Phys. 113, 013515, 2013).", "With spin–orbit coupling a gap in r²SCAN+U is usually too narrow, unless the bands are inverted, so it needn't be nearer the real one than the gap without.", "r²SCAN+U can choose the wrong magnetic order, or give one to a crystal that really has none."], "caution": "Some of these results are doubtful; see the notes after them.", "values": {"formation_energy_eV_per_atom": -2.568, "energy_above_hull_meV_per_atom": 124, "band_gap_eV": 0.3, "gap_is_direct": false, "least_direct_gap_eV": 0.45, "density_g_per_cm3": 7.24, "volume_Å3_per_atom": 14.12, "magnetic_order": "ferromagnetic", "kind_of_order_is_decided_in_this_method": false, "net_moment_μB_per_formula_unit": 2.0, "band_gap_with_spin_orbit_eV": 0.2, "dimensions_of_bonding": 3, "is_polar": false, "nearest_neighbours_Å": {"Pu–O": 1.9, "Pt–O": 2.0, "Ca–O": 2.27}, "neighbours": {"Ca": "7 O (5 at 2.27 to 2.38 and 2 at 3.01 Å) [1 more O at 3.11 Å]", "Pt": "4 O at 2.00 Å [PtO₄ square, angles 84 to 96°]", "Pu": "6 O (2 at 1.90 and 4 at 2.19 Å, the nearest two 180° apart) [PuO₆ octahedron, uneven bonds, angles 83 to 97°]", "O1": "1 Pu at 1.90 Å and 3 Ca (1 at 2.27 and 2 at 3.01 Å)", "O2": "1 Pt at 2.00 Å, 1 Pu at 2.19 Å and 2 Ca at 2.36 and 2.38 Å"}, "shortest_distances_of_other_pairs_Å": {"Ca–Pu": 3.39, "Ca–Pt": 3.41, "Ca–Ca": 3.49, "Pt–Pu": 3.77}, "lowest_mixture_of_other_formulas": [{"formula": "Ca2PtO4", "space_group": "Pbam", "share_of_atoms": 0.7, "formation_energy_eV_per_atom": -2.297, "structure_is_from": "OQMD"}, {"formula": "PuO2", "space_group": "Fm-3m", "share_of_atoms": 0.3, "formation_energy_eV_per_atom": -3.613, "structure_is_from": "the Materials Project"}], "energy_above_that_mixture_meV_per_atom": 124}, "structure": {"cell": {"a": 10.956, "b": 5.578, "c": 5.083, "beta": 114.62}, "sites": [["Ca", "4i", 0.2392, 0, 0.6947], ["Pt", "2a", 0, 0, 0], ["Pu", "2d", 0, 0.5, 0.5], ["O", "4i", 0.3276, 0, 0.1868], ["O", "8j", 0.0909, 0.2397, 0.3142]], "relaxed_in": "r²SCAN+U (U = 1 eV on Pu)", "before_relaxation": {"source": "a calculated one from the Alexandria database", "space_group": "C2/m", "cell": {"a": 11.142, "b": 5.611, "c": 5.179, "beta": 115.7}, "sites": [["Ca", "4i", 0.242, 0, 0.695], ["Pt", "2a", 0, 0, 0], ["Pu", "2d", 0, 0.5, 0.5], ["O", "4i", 0.3268, 0, 0.1826], ["O", "8j", 0.0896, 0.2402, 0.3183]]}}, "notes_on_the_results": {"notes": ["Through its 7 O, Ca shares edges with 4 Ca, 1 Pt and 3 Pu, and corners with 2 Ca, 2 Pt and 1 Pu. Through its 4 O, Pt shares edges with 2 Ca, and corners with 4 Ca and 4 Pu. Through its 6 O, Pu shares edges with 6 Ca, and corners with 2 Ca and 4 Pt.", "The magnetic order is undecided, since the lowest states are too close to rank with confidence.", "The gap depends on the order: in r²SCAN+U and on the same k-points, another state, with opposed spins and no net moment, has a gap that is 0.34 eV wider.", "Occupations of the f shells' natural orbitals, out of 1 for each spin, with U = 1 eV on Pu: Pu, majority 0.99 × 2, 0.60, 0.40, 0.38, 0.25, 0.23 and minority 0.38, 0.21, 0.20, 0.13 × 2, 0.05, 0.00. These 5f orbitals are found without spin–orbit coupling, which would mix them, so the real states are combinations of them.", "The electrons with a U may settle in several states, and this is the lowest that a search found in this cell.", "The band gap is indirect, from the zone-boundary point k = (0.5, 0.5, −0.5) to Γ. Both edges of the gap belong to the majority spin. The least direct gap within one spin lies at the zone-boundary point k = (0.5, 0.5, −0.5). Here k is in the reciprocal axes of the conventional cell."]}, "run_times": {"relaxation_and_ground_state": ["The learned potential PET-OMat, first guess at the structure, which DFT may not use (10 atoms): 9 s on 4 vCPUs (AMD EPYC).", "r²SCAN+U single point, 13 runs (10 atoms): from 17 s (96 k-points, light settings) to 51 s (120 k-points, spin-polarised, light settings) on 4 vCPUs (Intel Xeon), summing to 8.2 min.", "r²SCAN+U single point, 9 runs (spin-polarised): from 18 s (20 atoms, 48 k-points, light settings) to 1.7 min (20 atoms, 147 k-points) on 16 vCPUs (Intel Xeon), summing to 6.0 min.", "r²SCAN+U search for the lowest filling of the orbitals, 2 runs (10 atoms, 24 k-points, spin-polarised, light settings): 20 to 24 s each on 4 vCPUs (Intel Xeon).", "r²SCAN+U relaxation (10 atoms, 147 k-points, spin-polarised, 7 steps): 73 s on 16 vCPUs (Intel Xeon).", "r²SCAN+U single point with band energies, 2 runs (10 atoms, 294 k-points, spin-polarised): 42 s (bands at 244 k-points) and 48 s (bands at 28 k-points) on 16 vCPUs (Intel Xeon).", "r²SCAN+U single point with band energies (10 atoms, 96 k-points, bands at 16 k-points, spin-polarised): 48 s on 4 vCPUs (Intel Xeon).", "r²SCAN+U+SOC single point with band energies, 2 runs (10 atoms, 96 k-points): 85 s (bands at 16 k-points) and 2.3 min (with a search for the band edges over many further k-points) on 16 vCPUs (Intel Xeon).", "Together these used 4.0 vCPU-hours."]}}